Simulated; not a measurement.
{"formula": "Ba2Ag2SeSF2", "space_group": "P4mm", "property": "dielectric response", "method": {"name": "r²SCAN perturbation theory, at 0 K", "program": "dft", "known_error": "In our tests against measurements, in r²SCAN, electronic permittivities under 5, in transition metals' compounds, were typically 10% off (4 crystals), and static ones under 20 were 4% off (85, mostly measured at room temperature)."}, "notes": ["The indices and the reflectance, at normal incidence, hold well below the gap and above the vibrations, and the polarisability is by Clausius and Mossotti's relation. A single permittivity is a mean over directions, and the single index and the reflectance follow from the mean electronic permittivity. The principal indices are listed lowest first, and the birefringence is their spread.", "Tensors have x along a and y in the plane of a and b, and a Born tensor is that of the atom at its site's listed position, with a row for each direction of the field. An element's sites are numbered in the structure's order.", "The listed frequencies are harmonic, at Γ and transverse, with each degenerate set given once. Stability away from Γ wasn't calculated.", "The static permittivity is for a cell that keeps its shape, so it leaves out any part from a piezoelectric strain.", "The remaining notes are on the crystal's structure and ground state.", "r²SCAN puts Cu's and Ag's filled d levels too high, so such a compound's gap is typically 0.6 to 1.1 eV too narrow, and can close."], "caution": "Some of these results are doubtful; see the notes after them.", "values": {"static_permittivity": 14.9, "electronic_permittivity": 4.88, "ionic_permittivity": 10.0, "refractive_index": 2.21, "principal_refractive_indices": [2.039, 2.29, 2.29], "birefringence": 0.252, "reflectance_below_the_gap": 0.142, "electronic_polarisability_Å3_per_formula_unit": 23.5, "static_permittivity_tensor": [[16.1, 0, 0], [0, 16.1, 0], [0, 0, 12.5]], "electronic_permittivity_tensor": [[5.25, 0, 0], [0, 5.25, 0], [0, 0, 4.16]], "born_charges_e": [{"site": "Ag", "mean": 1.0, "tensor": [[1.21, 0, 0], [0, 1.26, 0], [0, 0, 0.55]]}, {"site": "Ba1", "mean": 2.98, "tensor": [[2.77, 0, 0], [0, 2.77, 0], [0, 0, 3.4]]}, {"site": "Ba2", "mean": 2.93, "tensor": [[2.76, 0, 0], [0, 2.76, 0], [0, 0, 3.28]]}, {"site": "Se", "mean": -2.17, "tensor": [[-2.49, 0, 0], [0, -2.49, 0], [0, 0, -1.53]]}, {"site": "S", "mean": -2.31, "tensor": [[-2.64, 0, 0], [0, -2.64, 0], [0, 0, -1.65]]}, {"site": "F", "mean": -1.72, "tensor": [[-1.42, 0, 0], [0, -1.44, 0], [0, 0, -2.3]]}], "infrared_active_frequencies_cm-1": [46, 64, 81, 85, 108, 124, 136, 163, 203, 204, 254, 283], "permittivity_that_each_adds": [0.93, 0.01, 0.62, 0.17, 4.13, 0.57, 0.74, 0.81, 1.2, 0.39, 0.0, 0.45], "other_optical_frequencies_cm-1": [66, 208], "highest_polar_longitudinal_frequency_cm-1": 345}, "structure": {"cell": {"a": 4.297, "c": 9.445}, "sites": [["Ag", "2c", 0.5, 0, 0], ["Ba", "1a", 0, 0, 0.3258], ["Ba", "1b", 0.5, 0.5, 0.6508], ["Se", "1a", 0, 0, 0.8144], ["S", "1b", 0.5, 0.5, 0.1718], ["F", "2c", 0.5, 0, 0.4889]], "relaxed_in": "r²SCAN", "starting_structure": "a calculated one from the Open Quantum Materials Database"}, "ground_state": {"method": "r²SCAN", "program": "dft", "energy_above_hull_meV_per_atom": 2, "magnetic_order": "none"}, "notes_on_the_results": {"notes": ["The k-mesh may be coarse for the vibrations. It wasn't refined further, since a small error in their forces would change the static permittivity by under 4%.", "Of the 10.0 that the ions add to the mean permittivity, 4.13 comes from the vibration at 108 cm⁻¹ (kinetic energy 55% Se, 19% Ba and 18% S), 1.20 from that at 203 cm⁻¹ (88% F and 11% Ba) and 0.93 from that at 46 cm⁻¹ (65% Ag and 29% Ba). The polar vibrations' mean frequency, weighted by what each adds and taken over inverse squares, is 97 cm⁻¹.", "The lowest optical vibration's kinetic energy is 65% Ag and 29% Ba, and the highest one's 78% F and 14% S."]}, "run_times": {"this_property": ["r²SCAN DFPT Γ-point phonons, permittivity and Born charges with their ground state (8 atoms, 100 k-points, further k-points of its own for the field's response): 40 s on 16 vCPUs (Intel Xeon)."]}}